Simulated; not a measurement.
{"formula": "Ba3Pd3Al", "space_group": "Cmcm", "property": "optical response and colour of a metal", "method": {"name": "r²SCAN", "program": "dft", "known_error": "In our tests on 21 metals, its reflectance near 633 nm missed the measured one by 4 percentage points in the median, but by 19 to 28 in copper, TiN and AuAl₂, and in an earlier test by 38 in VN."}, "notes": ["The spectrum is that of independent particles, without local fields or spin–orbit coupling. The free electrons' damping isn't calculated, but taken as 0.1 eV. The transitions between bands are smeared by 0.1 eV, and their lifetimes, which would smooth peaks and dips, are left out.", "A reflectance is a flat surface's at normal incidence, and the colour is that of its mirror reflection in daylight. They and ε are means over polarisations. The film is free-standing and has that mean ε, and the sunlight is AM1.5G. The sphere is far smaller than the wavelength, and a value for a range is a mean over photon energy. The dip is the lowest clear local minimum from 390 to 750 nm, and its place is only rough.", "The lowest plasmon is taken as the first energy at which ε₁ rises through zero with an ε₂ under 2, or under 5 if that zero is sharp. The strongest peak of energy loss can lie far higher."], "values": {"unscreened_plasma_energy_of_free_electrons_eV": 2.17, "least_unscreened_plasma_energy_over_polarisations_eV": 1.44, "polarisation_of_plasmon_and_onset": "along a", "lowest_plasmon_eV": 7.03, "interband_onset_eV": null, "reflectance_percent": {"450 nm": 40, "550 nm": 46, "633 nm": 49, "650 nm": 50}, "permittivity_at_633_nm": {"ε1": -2.3, "ε2": 11}, "dip_in_reflectance": {"wavelength_nm": 400, "reflectance_percent": 38}, "interband_ε2": {"0.5 eV": 81, "0.75 eV": 42, "1 eV": 31, "1.25 eV": 20, "1.5 eV": 16, "2 eV": 10, "3 eV": 7.8, "5 eV": 3.9}, "plasmonic_quality_−ε1/ε2_at_633_nm": 0.22, "colour_CIELAB": {"L*": 74, "a*": 0, "b*": 6, "C*": 6}, "sunlight_absorbed_by_an_opaque_piece_percent": 45, "daylight_through_a_10_nm_film_percent": 41, "width_of_hyperbolic_range_eV": 0.0, "absorption_of_a_small_sphere_in_water_um2_per_um3": {"400 to 700 nm": 26, "700 to 1350 nm": 7.8}, "mean_interband_ε2_from_800_to_2500_nm": 34}, "structure": {"cell": {"a": 4.329, "b": 12.026, "c": 15.24}, "sites": [["Ba", "4c", 0, 0.002, 0.25], ["Ba", "8f", 0, 0.2759, 0.1069], ["Pd", "4c", 0, 0.6911, 0.25], ["Pd", "8f", 0, 0.4396, 0.5786], ["Al", "4a", 0, 0, 0]], "relaxed_in": "r²SCAN", "starting_structure": "a guess, made by putting other elements into a known structure and scaling its cell"}, "ground_state": {"method": "r²SCAN", "program": "dft", "energy_above_hull_meV_per_atom": 52, "magnetic_order": "none"}, "notes_on_the_results": {"notes": ["The free electrons' plasma energy is 2.17 eV (3.0 along a, 1.4 along b and 1.8 along c). The plasmon is given for light polarised along a, where the crystal conducts best. With the transitions between bands, the lowest plasmon lies at 7.03 eV, where that polarisation's ε₁ rises through zero and ε₂, with the free electrons' part, is 1.8. By axis, the lowest plasmons are: 7.03 eV along a, none under 8 eV (a zero at 1.72 eV is too damped) along b and none under 8 eV (a zero at 0.12 eV is too damped) along c.", "For light polarised along a, the ε₂ of the transitions between bands is already over 1 at 0.3 eV, the lowest energy that is looked at, so no onset is given. A clear window, in which it stays under 1 just above the plasmon, is looked for only where the plasmon lies under 5 eV.", "At 633 nm, by axis, ε is −3.7 + 11i along a, 1.5 + 11i along b and −4.8 + 11i along c. Depending on the polarisation, it reflects 52% along a, 41% along b and 55% along c, a contrast of 14 points.", "The absorption of a small sphere of it in water has no strong, clear peak between 0.5 and 5 eV, but rises to 114 μm² per μm³ by 5 eV. The sphere's plasmon needs ε₁ near −3.5 and a small ε₂.", "From 1.72 eV to 3.78 eV, ε₁ is negative for one polarisation and positive for another, and that is the widest of several such stretches. But to count as hyperbolic it has to be larger in size than ε₂ in both, and no such range is 0.05 eV wide. Within that stretch it comes nearest at 3.38 eV, where ε is −1.8 + 8.7i along a, 1.7 + 8.1i along b and −0.68 + 6.4i along c."]}, "run_times": {"this_property": ["r²SCAN single point with independent-particle optics (14 atoms, 180 k-points, 256 bands, k·p interpolation between the k-points): 6.3 min on 16 vCPUs (Intel Xeon)."]}}